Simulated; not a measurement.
{"formula": "SrScSi4N7", "space_group": "P6_3mc", "property": "surface energy and band edges", "of": {"face": "(0 0 0 1)", "terminations": ["Si, with SrN3 at 0.55 Å beneath it as cut", "Sc, with N at 1.13 Å beneath it as cut"]}, "method": {"name": "r²SCAN on a slab, with HSE06 for the band edges that are marked so", "program": "dft", "known_error": "We haven't tested such a face's values against measurement."}, "notes": ["The surface stress is rough: in our test on one face of a metal, it went from 0.8 to 1.9 N/m with the mesh and the thickness.", "The cut breaks 10.0 Sc–N (2.20 Å), 10.0 Sr–N (2.98 Å) and 3.3 Si–N (1.84 Å) bonds per nm², for the two new faces together.", "The slab's two sides differ, so its energy and stress are their means, and any pair of numbers is in the order of the terminations.", "The slab is bare and stoichiometric. A learned potential (PET-OMat) chose its cut and starting positions, from which r²SCAN relaxed it, with its middle held. A reconstruction may have been missed.", "The remaining notes are on the crystal's structure and ground state.", "The gap in r²SCAN is typically 20 to 30% too narrow, by our tests."], "caution": "Some of these results are doubtful; see the notes after them.", "structure": {"cell": {"a": 5.898, "c": 9.603}, "sites": [["Sr", "2b", "1/3", "2/3", 0], ["Sc", "2b", "1/3", "2/3", 0.3727], ["Si", "2a", 0, 0, 0.4463], ["Si", "6c", 0.1737, 0.8263, 0.6826], ["N", "2a", 0, 0, 0.2546], ["N", "6c", 0.1572, 0.8428, 0.5051], ["N", "6c", 0.4921, 0.5079, 0.7393]], "relaxed_in": "r²SCAN", "starting_structure": "a calculated one from the Materials Cloud three-dimensional crystals database, as copied in the data set Massive Atomic Diversity", "slab": {"atoms": 78, "thickness_A": 28.8, "surface_cell": {"a": 5.9, "b": 5.9, "gamma": 120.0}}}, "values": {"mean_surface_energy_J_per_m2": 1.95, "ionisation_energy_eV": null, "electron_affinity_eV": null, "mean_tensile_surface_stress_averaged_over_directions_N_per_m": 0.0, "outer_atoms_move_out_from_slab_middle_A": [{"Si": -0.34}, {"Sc": -0.34}]}, "ground_state": {"method": "r²SCAN", "program": "dft", "energy_above_hull_meV_per_atom": 0, "magnetic_order": "none"}, "notes_on_the_results": {"notes": ["Once relaxed, the slab seems to have an electric field inside, which tilts its levels from one face to the other. So its levels are unreliable, and aren't given as values.", "The slab has next to no gap, because its faces have states of their own or charge passes between them. Moments or a larger reconstruction could open a gap and lower the energy."]}, "run_times": {"this_property": ["The learned potential PET-OMat, first guess at the structure, which DFT may not use (26 atoms): 9 s on 4 vCPUs (AMD EPYC).", "The learned potential PET-OMat, screening and relaxations of candidate slabs, 4 runs: from 2.3 min (at most 128 atoms, 1 face) to 9.2 min (at most 200 atoms, 5 faces) on 16 vCPUs, summing to 18 min.", "r²SCAN single point, 14 runs: from 20 s (26 atoms, 700 k-points) to 7.1 min (130 atoms, 50 k-points, cell with vacuum) on 16 vCPUs (AMD EPYC), summing to 24 min.", "r²SCAN single point, 5 runs: from 15 s (26 atoms, 48 k-points) to 54 s (26 atoms, 120 k-points) on 4 vCPUs (AMD EPYC), summing to 2.5 min.", "r²SCAN relaxation in a fixed cell, 8 runs (cell with vacuum): from 26 s (52 atoms, 9 k-points, 6 steps) to 5.5 min (130 atoms, 28 k-points, 6 steps) on 16 vCPUs (AMD EPYC), summing to 13 min.", "r²SCAN single point with band energies, 3 runs (cell with vacuum): from 77 s (78 atoms, 100 k-points, bands at 12 k-points) to 8.8 min (130 atoms, 50 k-points, bands at 18 k-points) on 16 vCPUs (AMD EPYC), summing to 12 min.", "r²SCAN single point with band energies, 2 runs (26 atoms, bands at 1 k-point): 13 s (32 k-points) and 16 s (48 k-points) on 4 vCPUs (AMD EPYC).", "HSE06 single point (26 atoms, 32 k-points): 20 s on 16 vCPUs (AMD EPYC).", "HSE06 single point, 3 runs (cell with vacuum): from 10 min (52 atoms, 16 k-points) to 47 min (78 atoms, 8 k-points) on 16 vCPUs (AMD EPYC), summing to 80 min.", "Together these used 40 vCPU-hours.", "These runs were for 3 cuts of its faces together."]}}